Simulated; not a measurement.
{"series": "Splitting the dimer of MCl, in the gas", "what_changes": "the central atom, M", "about": "These values are gathered from the members' own records, and the series may have further members that aren't given here. A pair of members is compared in the methods that have both. The methods disagree on it if two put it in opposite orders, each by more than any stated margin, and it's otherwise too close to tell if one is within that margin. Signs are counted likewise. A percentage is null where the mean size is within the margin. Agreement between methods doesn't show that they're right.", "quantities": [{"quantity": "the reaction's enthalpy at 298 K, in kJ/mol", "methods_and_checks": ["Single points, in Gaussian bases, on PBE0-D3(BJ) structures, with shared vibrational and spin–orbit terms. CCSD(T) is in a triple-zeta basis, with MP2's correction to quadruple zeta. A member may never have been made. The check that follows covers only the members that are marked as within it. On 20 measured enthalpies of splitting dimers (halides of Li, Na, K, Al, Ga, In, Sn and Fe, and Al2Me6), ωB97M-V is off by a mean of 5 kJ/mol (3.1%), and passes the marks that were set beforehand."], "members": [{"member": "LiCl", "note": "It's within the check. The dimer is bridged by 2 Cl.", "ωB97M-V": 208.8, "PBE0-D3(BJ)": 213.5, "r²SCAN-D4": 209.0, "ωB97M(2)": 209.6, "CCSD(T)": 211.4}, {"member": "CuCl", "note": "The dimer is bridged by 2 Cl.", "ωB97M-V": 207.2, "PBE0-D3(BJ)": 208.7, "r²SCAN-D4": 226.5, "ωB97M(2)": 224.7, "CCSD(T)": 222.9}, {"member": "AgCl", "note": "The dimer is bridged by 2 Cl.", "ωB97M-V": 178.9, "PBE0-D3(BJ)": 173.2, "r²SCAN-D4": 184.5, "ωB97M(2)": 184.1, "CCSD(T)": 178.5}, {"member": "GaCl", "note": "It's within the check. The dimer is bridged by 2 Cl.", "ωB97M-V": 59.3, "PBE0-D3(BJ)": 64.5, "r²SCAN-D4": 63.3, "ωB97M(2)": 56.8, "CCSD(T)": 56.4}], "agreement": {"margin": 4.0, "all methods": {"on_each_member's_sign": {"agree": 4, "disagree": 0}, "on_each_pair's_order": {"agree": 5, "disagree": 1}}, "PBE0-D3(BJ) against ωB97M-V": {"on_each_member's_sign": {"agree": 4, "disagree": 0}, "on_each_pair's_order": {"agree": 5, "disagree": 0, "too_close_to_tell": 1}, "mean_difference": 1.42, "mean_absolute_difference_as_percent_of_the_mean_size": 2.6, "mean_absolute_difference_in_changes_between_members_as_percent_of_their_mean_size": 7.5}, "r²SCAN-D4 against ωB97M-V": {"on_each_member's_sign": {"agree": 4, "disagree": 0}, "on_each_pair's_order": {"agree": 5, "disagree": 0, "too_close_to_tell": 1}, "mean_difference": 7.27, "mean_absolute_difference_as_percent_of_the_mean_size": 4.4, "mean_absolute_difference_in_changes_between_members_as_percent_of_their_mean_size": 12.4}, "ωB97M(2) against ωB97M-V": {"on_each_member's_sign": {"agree": 4, "disagree": 0}, "on_each_pair's_order": {"agree": 5, "disagree": 0, "too_close_to_tell": 1}, "mean_difference": 5.25, "mean_absolute_difference_as_percent_of_the_mean_size": 4.0, "mean_absolute_difference_in_changes_between_members_as_percent_of_their_mean_size": 13.5}, "CCSD(T) against ωB97M-V": {"on_each_member's_sign": {"agree": 4, "disagree": 0}, "on_each_pair's_order": {"agree": 5, "disagree": 0, "too_close_to_tell": 1}, "mean_difference": 3.75, "mean_absolute_difference_as_percent_of_the_mean_size": 3.3, "mean_absolute_difference_in_changes_between_members_as_percent_of_their_mean_size": 12.3}}}]}